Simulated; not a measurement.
{"material": "amorphous SiO₂/largely crystalline HfO₂ with an oxide layer of 75% Pb and 25% Sr", "family": "dipole layers between amorphous silica and largely crystalline hafnia", "design": {"dopant": "Pb", "codopant": "Sr", "share": 25}, "added_cations_1e14_per_cm2": {"Pb": 5.44, "Sr": 1.81}, "method": "Learned potentials made this structure. NEP89 quenched the two films, and PET-MAD relaxed them, and then, with every mass set to 25 u, melted the middle of the stack at 5000 K, held it at 3200 K for 4.5 ps, cooled it to 1400 K in 9 ps and then to 100 K, and relaxed it. r²SCAN at 500 eV (PAW, Γ point, dipole correction) then relaxed it for up to 12 steps, towards 0.12 eV/Å. Atoms tagged 0 stayed where the potentials put them, and those tagged 2 moved as one body. The undoped stacks' and crystalline oxides' values were calculated beforehand in the DFT code, with the same PAW files. A threshold shift is the vacuum step of a blank, which is the same stack with a layer of HfO₂, less this stack's.", "check_against_measurements": "This method missed its check: for six elements, differences between mean shifts were 0.32 V off, where 0.25 was allowed and predicting no change gives 0.44. That supports a large change's direction, and not its size. The other quantities are unchecked. No measured shift was compared for Pb. Measured with Sr alone, in other stacks: the most negative of five caps of unknown dose (Kirsch et al., Applied Physics Letters, 2008), whose shifts were 0.25 to 0.6 V in size (Sivasubramani et al., VLSI Symposium 2007).", "limits": "There is no silicon channel, gate metal or fixed charge, and the layer was put at the interface by hand. The potentials have no explicit long-range electrostatics. PET-MAD's energies favour large dipoles more than r²SCAN's do, so it probably exaggerates differences between layers. The slab's free faces can set its gap. The melt's height is fixed by an assumed volume for each oxide, which the added thickness mostly repeats.", "note": "This is one small glass. Its step scatters from glass to glass by 0.6 to 1.2 V, depending on the layer, so only the mean of many is a prediction. A state's shares are as the DFT code divides it among the atoms, and another division would give other shares.", "zero_of_the_shifts": "The blank only adds HfO₂ to HfO₂, which should shift nothing, yet its vacuum step lies 0.26 ± 0.05 V from that of the stack with no layer, for an unknown cause. So the zero of these shifts is unsure by about that much, and those from the blank were mostly more negative than the measured ones.", "threshold_shift_of_all_cells_V": {"mean": -1.01, "standard_error": 0.082, "cells": 128, "mean_from_the_stack_with_no_layer": -0.745}, "r2SCAN": {"vacuum_step_hafnia_less_silica_eV": -0.034, "slab_gap_eV": 2.76, "highest_filled_state_shares": {"O": 0.96, "Si": 0.0, "Hf": 0.04, "Pb": 0.0, "Sr": 0.0}, "lowest_empty_state_shares": {"O": 0.33, "Si": 0.01, "Hf": 0.02, "Pb": 0.64, "Sr": 0.01}, "threshold_shift_V": -0.964, "largest_force_left_eV_per_angstrom": 0.051, "dopants": {"Pb": {"effective_coordination_number": 3.04, "oxygen_bond_angstrom": 2.292, "share_of_its_oxygens_on_Si": 0.19, "share_of_its_oxygens_on_Hf": 0.88}, "Sr": {"effective_coordination_number": 6.57, "oxygen_bond_angstrom": 2.52, "share_of_its_oxygens_on_Si": 0.0, "share_of_its_oxygens_on_Hf": 1.0}}, "Si_O_Si_bridges": 46, "oxygens_on_one_Si": 4, "O_O_bonds": 0}, "structure_from_the_learned_potentials": {"cell_angstrom": [10.5, 10.5, 30.0], "elements": "O O Si Si Si Si O Si O O O Si O O O O O O O O Si Si Si Si O O O O O O O Si O O O O O O Si O Si O O O Si Si Si Si O O Si Si Si O O O Si O O O O O O Si Si Si O O O O O O Hf O O O Hf O Hf O O Hf Hf O Hf O O O O Hf O Hf Hf O O O O O O O O O O O O O O O O Hf O O Hf Hf O Hf O O O O Hf Hf Hf O Hf Hf Hf Hf O O O O O O Hf O O O O Hf Hf O O Hf O Pb Sr O O O Pb Pb Sr O Pb O O O Pb Pb", "tags": "0100001111100111010100100100001000100110110110111110111110110001001100001121112222212221222111221122212121111112122221121212122112112221121121211111111111111111", "positions_angstrom": [[1.488, 1.186, 7.187], [3.4, 1.406, 10.085], [5.208, 3.607, 6.531], [2.001, 6.512, 8.752], [0.108, 1.765, 7.881], [2.524, 10.424, 6.961], [0.168, 1.658, 12.118], [5.063, 0.715, 13.853], [3.237, 3.378, 11.799], [3.762, 1.151, 12.928], [9.01, 0.154, 10.665], [10.142, 4.735, 8.181], [2.964, 9.984, 8.479], [8.885, 7.92, 10.483], [4.502, 9.768, 10.631], [4.754, 0.666, 15.43], [0.076, 7.246, 5.387], [4.937, 7.586, 11.667], [6.92, 10.474, 6.399], [2.6, 8.41, 12.429], [5.449, 0.636, 6.733], [6.545, 5.991, 6.672], [4.23, 4.65, 11.831], [3.738, 6.014, 6.396], [5.057, 3.62, 8.147], [5.539, 2.089, 11.254], [7.717, 6.801, 5.916], [5.443, 2.107, 6.054], [2.614, 6.814, 5.563], [1.752, 9.341, 6.029], [2.507, 7.095, 10.188], [5.653, 4.68, 9.21], [9.348, 0.839, 7.372], [1.266, 7.563, 7.755], [6.92, 9.324, 11.107], [9.539, 5.99, 7.36], [3.376, 6.123, 7.98], [0.433, 9.589, 13.467], [8.308, 4.325, 10.809], [9.103, 8.836, 6.502], [1.057, 8.842, 12.171], [0.304, 1.607, 9.474], [10.342, 3.314, 7.401], [5.469, 9.763, 13.206], [6.45, 2.862, 12.372], [9.23, 7.217, 6.316], [3.914, 1.942, 11.5], [5.486, 9.109, 11.717], [4.536, 5.107, 10.298], [9.287, 4.294, 9.525], [0.017, 0.744, 10.822], [4.172, 0.146, 9.358], [3.337, 7.244, 11.585], [8.009, 3.159, 11.98], [6.848, 4.192, 10.151], [8.74, 5.609, 11.701], [9.173, 7.157, 11.884], [7.96, 9.428, 8.596], [0.947, 9.873, 10.925], [8.524, 7.766, 13.241], [6.523, 4.466, 6.105], [3.907, 4.44, 5.968], [3.986, 0.092, 6.213], [8.212, 9.356, 10.174], [1.427, 7.761, 6.139], [8.323, 10.082, 7.17], [5.581, 4.247, 12.667], [3.327, 5.848, 12.444], [5.176, 6.732, 6.205], [1.083, 5.178, 8.792], [6.45, 5.825, 8.323], [5.37, 0.556, 8.352], [7.564, 1.491, 20.534], [0.665, 0.36, 18.914], [7.478, 4.165, 22.791], [0.828, 2.988, 18.75], [5.602, 9.533, 19.198], [9.072, 2.681, 20.135], [7.478, 7.946, 24.17], [0.483, 6.699, 22.588], [3.978, 4.171, 22.8], [5.729, 5.281, 23.074], [3.976, 7.949, 24.175], [6.616, 8.689, 17.712], [5.728, 0.037, 23.082], [0.478, 4.17, 22.8], [9.228, 1.4, 24.562], [7.195, 5.773, 18.758], [2.227, 1.405, 24.57], [3.978, 2.701, 24.194], [5.728, 1.402, 24.56], [2.236, 4.242, 19.378], [7.553, 6.746, 20.515], [2.177, 8.034, 20.656], [2.228, 9.097, 24.606], [2.228, 3.849, 24.613], [3.883, 3.058, 18.857], [9.055, 7.968, 20.112], [9.224, 3.845, 24.612], [0.481, 9.424, 22.79], [3.97, 1.452, 22.607], [9.296, 10.374, 15.45], [2.227, 6.654, 24.553], [3.984, 0.394, 18.834], [7.477, 1.447, 22.605], [7.117, 0.545, 18.773], [9.208, 0.304, 20.963], [5.708, 5.478, 20.938], [9.129, 7.696, 16.593], [5.607, 4.261, 19.166], [9.233, 5.574, 20.958], [3.966, 6.7, 22.589], [2.166, 9.507, 19.199], [0.48, 7.947, 24.175], [5.73, 9.093, 24.602], [2.228, 0.043, 23.087], [7.478, 9.42, 22.784], [2.247, 5.536, 20.961], [5.848, 8.012, 20.488], [3.976, 9.424, 22.79], [0.544, 6.763, 17.079], [0.478, 2.7, 24.194], [3.972, 1.682, 20.492], [9.229, 6.65, 24.542], [0.355, 6.957, 20.425], [9.228, 5.281, 23.074], [2.228, 5.287, 23.079], [3.963, 6.921, 20.451], [5.652, 0.238, 20.947], [5.731, 3.847, 24.612], [6.694, 3.383, 17.7], [2.338, 0.268, 20.901], [5.726, 6.653, 24.54], [0.48, 1.452, 22.607], [7.478, 2.698, 24.19], [0.716, 7.435, 15.054], [5.856, 2.766, 20.49], [9.227, 9.09, 24.6], [10.344, 5.052, 16.304], [0.428, 1.697, 20.363], [9.23, 0.037, 23.083], [3.931, 8.307, 18.801], [7.476, 6.694, 22.586], [9.6, 8.55, 14.761], [0.691, 8.155, 18.614], [6.888, 1.47, 16.643], [9.169, 9.601, 18.285], [3.978, 5.554, 18.971], [0.643, 5.654, 18.89], [2.244, 2.815, 20.83], [1.388, 5.281, 14.679], [3.73, 8.079, 16.37], [9.225, 4.147, 18.311], [0.292, 7.39, 12.039], [0.285, 1.204, 14.233], [2.348, 9.648, 17.008], [2.427, 6.247, 16.552], [6.293, 1.839, 13.656], [2.921, 1.276, 16.894], [7.035, 6.805, 16.739]]}, "structure_after_r2SCAN": {"cell_angstrom": [10.5, 10.5, 30.0], "elements": "O O Si Si Si Si O Si O O O Si O O O O O O O O Si Si Si Si O O O O O O O Si O O O O O O Si O Si O O O Si Si Si Si O O Si Si Si O O O Si O O O O O O Si Si Si O O O O O O Hf O O O Hf O Hf O O Hf Hf O Hf O O O O Hf O Hf Hf O O O O O O O O O O O O O O O O Hf O O Hf Hf O Hf O O O O Hf Hf Hf O Hf Hf Hf Hf O O O O O O Hf O O O O Hf Hf O O Hf O Pb Sr O O O Pb Pb Sr O Pb O O O Pb Pb", "tags": "0100001111100111010100100100001000100110110110111110111110110001001100001121112222212221222111221122212121111112122221121212122112112221121121211111111111111111", "positions_angstrom": [[1.488, 1.186, 7.187], [3.388, 1.394, 10.074], [5.208, 3.607, 6.531], [2.001, 6.512, 8.752], [0.108, 1.765, 7.881], [2.524, 10.424, 6.961], [0.165, 1.631, 12.138], [5.084, 0.608, 13.775], [3.245, 3.35, 11.828], [3.789, 1.067, 12.862], [9.094, 0.054, 10.676], [10.142, 4.735, 8.181], [2.964, 9.984, 8.479], [8.948, 7.831, 10.369], [4.577, 9.751, 10.585], [4.787, 0.494, 15.334], [0.076, 7.246, 5.387], [4.986, 7.517, 11.557], [6.92, 10.474, 6.399], [2.703, 8.404, 12.396], [5.449, 0.636, 6.733], [6.545, 5.991, 6.672], [4.248, 4.615, 11.84], [3.738, 6.014, 6.396], [5.057, 3.62, 8.147], [5.53, 2.118, 11.19], [7.717, 6.801, 5.916], [5.443, 2.107, 6.054], [2.614, 6.814, 5.563], [1.752, 9.341, 6.029], [2.521, 7.069, 10.181], [5.653, 4.68, 9.21], [9.348, 0.839, 7.372], [1.266, 7.563, 7.755], [6.994, 9.22, 11.083], [9.539, 5.99, 7.36], [3.376, 6.123, 7.98], [0.562, 9.539, 13.491], [8.332, 4.308, 10.8], [9.103, 8.836, 6.502], [1.163, 8.856, 12.16], [0.298, 1.6, 9.473], [10.342, 3.314, 7.401], [5.512, 9.669, 13.13], [6.459, 2.823, 12.34], [9.23, 7.217, 6.316], [3.918, 1.922, 11.484], [5.543, 9.033, 11.646], [4.519, 5.057, 10.295], [9.277, 4.262, 9.493], [0.065, 0.732, 10.836], [4.172, 0.146, 9.358], [3.382, 7.207, 11.559], [8.015, 3.131, 11.946], [6.857, 4.248, 10.168], [8.872, 5.558, 11.676], [9.274, 7.123, 11.795], [7.96, 9.428, 8.596], [1.06, 9.908, 10.932], [8.594, 7.734, 13.125], [6.523, 4.466, 6.105], [3.907, 4.44, 5.968], [3.986, 0.092, 6.213], [8.277, 9.287, 10.151], [1.427, 7.761, 6.139], [8.323, 10.082, 7.17], [5.602, 4.212, 12.672], [3.366, 5.831, 12.447], [5.176, 6.732, 6.205], [1.083, 5.178, 8.792], [6.45, 5.825, 8.323], [5.37, 0.556, 8.352], [7.61, 0.967, 20.233], [0.783, -0.146, 18.589], [7.534, 3.58, 22.469], [0.874, 2.459, 18.407], [5.647, 8.983, 18.878], [9.133, 2.13, 19.822], [7.535, 7.361, 23.848], [0.539, 6.114, 22.266], [4.035, 3.586, 22.478], [5.785, 4.696, 22.752], [4.033, 7.364, 23.854], [6.634, 8.182, 17.356], [5.785, -0.548, 22.76], [0.535, 3.585, 22.478], [9.284, 0.815, 24.24], [7.243, 5.275, 18.423], [2.284, 0.82, 24.248], [4.034, 2.116, 23.872], [5.785, 0.817, 24.238], [2.296, 3.688, 19.046], [7.611, 6.19, 20.208], [2.244, 7.457, 20.367], [2.285, 8.512, 24.285], [2.284, 3.264, 24.291], [3.946, 2.498, 18.534], [9.117, 7.406, 19.855], [9.281, 3.26, 24.29], [0.537, 8.839, 22.468], [4.027, 0.867, 22.285], [9.394, 10.12, 15.482], [2.283, 6.07, 24.231], [4.022, -0.161, 18.533], [7.533, 0.862, 22.283], [7.162, -0.004, 18.495], [9.27, -0.248, 20.618], [5.767, 4.911, 20.606], [9.205, 7.329, 16.363], [5.662, 3.714, 18.853], [9.293, 4.99, 20.616], [4.022, 6.115, 22.268], [2.233, 8.936, 18.921], [0.536, 7.362, 23.853], [5.787, 8.508, 24.28], [2.285, -0.542, 22.766], [7.535, 8.835, 22.462], [2.3, 4.959, 20.634], [5.917, 7.452, 20.153], [4.033, 8.839, 22.468], [0.568, 6.295, 16.807], [0.534, 2.115, 23.872], [4.03, 1.121, 20.19], [9.286, 6.065, 24.22], [0.416, 6.385, 20.135], [9.284, 4.696, 22.752], [2.284, 4.702, 22.757], [4.026, 6.352, 20.135], [5.702, -0.324, 20.629], [5.788, 3.262, 24.291], [6.831, 2.842, 17.473], [2.403, -0.305, 20.6], [5.783, 6.068, 24.218], [0.536, 0.867, 22.285], [7.534, 2.113, 23.868], [0.793, 7.135, 14.826], [5.902, 2.217, 20.184], [9.283, 8.505, 24.278], [10.234, 4.68, 15.955], [0.482, 1.154, 20.053], [9.286, -0.548, 22.761], [3.98, 7.744, 18.504], [7.533, 6.109, 22.264], [9.728, 8.349, 14.669], [0.72, 7.638, 18.362], [7.0, 0.951, 16.393], [9.229, 9.126, 18.135], [4.03, 5.009, 18.63], [0.721, 5.131, 18.552], [2.292, 2.253, 20.494], [1.251, 4.937, 14.3], [3.753, 7.516, 16.058], [9.267, 3.653, 18.038], [0.378, 7.421, 11.94], [0.184, 1.144, 14.299], [2.395, 9.073, 16.739], [2.4, 5.692, 16.186], [6.306, 1.743, 13.565], [2.83, 0.766, 16.724], [7.138, 6.312, 16.397]]}, "run_times": ["melt and quench of 2 cells with the learned potential PET-MAD, 64 runs (160 atoms): 2,044 to 4,398 s each on 4 vCPUs (AMD EPYC, Intel Xeon).", "r²SCAN relaxation, 128 runs (160 atoms): 132 to 1,260 s each on 16 vCPUs (AMD EPYC, Intel Xeon).", "HSE06 single point, 4 runs (160 atoms): 402 to 963 s each on 16 vCPUs (AMD EPYC, Intel Xeon)."]}